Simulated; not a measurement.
{"formula": "Ti5Mn4Au", "space_group": "P4/mmm", "property": "optical response and colour of a metal", "method": {"name": "r²SCAN", "program": "dft", "known_error": "In our tests on 21 metals, its reflectance near 633 nm missed the measured one by 4 percentage points in the median, but by 19 to 28 in copper, TiN and AuAl₂, and in an earlier test by 38 in VN."}, "notes": ["The spectrum is that of independent particles, without local fields or spin–orbit coupling. The free electrons' damping isn't calculated, but taken as 0.1 eV. The transitions between bands are smeared by 0.1 eV, and their lifetimes, which would smooth peaks and dips, are left out.", "A reflectance is a flat surface's at normal incidence, and the colour is that of its mirror reflection in daylight. They and ε are means over polarisations. The film is free-standing and has that mean ε, and the sunlight is AM1.5G. The sphere is far smaller than the wavelength, and a value for a range is a mean over photon energy. The dip is the lowest clear local minimum from 390 to 750 nm, and its place is only rough.", "These are the figures of the magnetic order that is given, and can change much with that order. The plasma energy and colour can be far off if the moments are false.", "The lowest plasmon is taken as the first energy at which ε₁ rises through zero with an ε₂ under 2, or under 5 if that zero is sharp. The strongest peak of energy loss can lie far higher. Over 8 eV ε₁ often grazes zero, so the plasmon can be many eV wide, and another zero could have counted. Its energy hasn't been tested against measurement.", "The remaining notes are on the crystal's structure and ground state.", "r²SCAN can give a metal moments that are too large, or that the real one lacks, and can choose the wrong order."], "caution": "The crystal's structure or ground state is in some doubt; see the notes after the results.", "structure": {"cell": {"a": 3.022, "c": 15.593}, "sites": [["Ti", "1a", 0, 0, 0], ["Ti", "2g", 0, 0, 0.1983], ["Ti", "2g", 0, 0, 0.3803], ["Mn", "2h", 0.5, 0.5, 0.0966], ["Mn", "2h", 0.5, 0.5, 0.2939], ["Au", "1d", 0.5, 0.5, 0.5]], "relaxed_in": "r²SCAN", "starting_structure": "a calculated one from the Alexandria database"}, "values": {"unscreened_plasma_energy_of_free_electrons_eV": 3.66, "least_unscreened_plasma_energy_over_polarisations_eV": 3.39, "polarisation_of_plasmon_and_onset": "across c", "lowest_plasmon_eV": 10.13, "interband_onset_eV": null, "reflectance_percent": {"450 nm": 50, "550 nm": 53, "633 nm": 52, "650 nm": 51}, "permittivity_at_633_nm": {"ε1": 6.6, "ε2": 23}, "dip_in_reflectance": {"wavelength_nm": 460, "reflectance_percent": 50}, "interband_ε2": {"0.5 eV": 64, "0.75 eV": 49, "1 eV": 40, "1.25 eV": 29, "1.5 eV": 27, "2 eV": 23, "3 eV": 22, "5 eV": 9.3}, "colour_CIELAB": {"L*": 78, "a*": -1, "b*": 2, "C*": 2}, "sunlight_absorbed_by_an_opaque_piece_percent": 42, "daylight_through_a_10_nm_film_percent": 20, "width_of_hyperbolic_range_eV": 0.0, "absorption_of_a_small_sphere_in_water_um2_per_um3": {"400 to 700 nm": 11, "700 to 1350 nm": 5.0}, "mean_interband_ε2_from_800_to_2500_nm": 40}, "ground_state": {"method": "r²SCAN", "program": "dft", "energy_above_hull_meV_per_atom": 40, "magnetic_order": "ferrimagnetic", "kind_of_order_is_decided_in_this_method": false}, "notes_on_the_results": {"notes": ["The free electrons' plasma energy is 3.66 eV (3.8 across c and 3.4 along c). The plasmon is given for light polarised across c, where the crystal conducts best. That polarisation's ε₁ first rises through zero at 1.09 eV, but with an ε₂ of 32 that is too damped to count as a plasmon. The lowest zero that is sharp, or has little loss, is the plasmon at 10.13 eV.", "For light polarised across c, the ε₂ of the transitions between bands is already over 1 at 0.3 eV, the lowest energy that is looked at, so no onset is given. A clear window, in which it stays under 1 just above the plasmon, is looked for only where the plasmon lies under 5 eV.", "At 633 nm, depending on the polarisation, it reflects 54% across c and 48% along c, a contrast of 5 points by the unrounded values.", "The absorption of a small sphere of it in water has no strong, clear peak between 0.5 and 5 eV, but rises to 50 μm² per μm³ by 5 eV. The sphere's plasmon needs ε₁ near −3.5 and a small ε₂.", "From 1.10 eV to 1.67 eV, ε₁ is negative for one polarisation and positive for another, and that is the widest of several such stretches. But to count as hyperbolic it has to be larger in size than ε₂ in both, and no such range is 0.05 eV wide. Within that stretch it comes nearest at 1.36 eV, where ε is 4.9 + 30i across c and −6.1 + 25i along c.", "The remaining notes are on the crystal's structure and ground state.", "The magnetic order is undecided, since the lowest states are too close to rank with confidence."]}, "run_times": {"this_property": ["r²SCAN single point with independent-particle optics (10 atoms, 676 k-points, 338-point k-mesh for the optics, 162 bands, k·p interpolation between the k-points, spin-polarised): 65 s on 16 vCPUs (AMD EPYC)."]}}